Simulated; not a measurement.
{"formula": "Ag2CuAsO4", "space_group": "P1", "property": "point defect", "of": {"defect": "Mo on As's site"}, "method": {"name": "HSE06 supercell at one k-point, with the atoms held where r²SCAN left them after a search in PBEsol, and corrected for its size", "program": "VASP 6.6.1, with our DFT code for the band gap and the permittivities, and pydefect 0.10.1 for the correction", "known_error": "Twenty donors' levels were 0.13 eV from measured ones on average, but the eight deeper than 0.1 eV were 0.3 off and the worst 1.2."}, "notes": ["Charges from +1 to −1 were calculated, in a supercell of 64 atoms whose images lie 10.1 Å apart. There, at one mean-value k-point, away from Γ, VASP relaxed ten defect structures with PBEsol, and then, with r²SCAN, the best at each charge that the defect held. A relaxation stops, often at its first step in the second functional, once it is predicted to gain under 4 meV more in the first or 8 meV in the second, and that gain is counted. One that runs out of steps may have up to 50 meV left. The size correction (after Kumagai and Oba) uses a static permittivity of 10.7 to 12.7 by axis.", "Only the nearest neighbours are listed, so longer bonds may be left out.", "A shallow level's depth isn't the hybrid's own, since the model takes its mass and permittivity from the study in r²SCAN.", "The remaining notes are on the crystal's structure and ground state.", "r²SCAN binds monovalent Cu in oxides too weakly against divalent Cu and the metal, by about 0.1 eV for each Cu atom in our test against measurement. So it makes Cu₂O unstable against CuO and Cu, though the real one is stable.", "r²SCAN puts Cu's and Ag's filled d levels too high, so such a compound's gap is typically 0.8 to 1.5 eV too narrow, and can close."], "caution": "Some of these results are doubtful; see the notes after them.", "values": {"host_band_gap_eV": 1.1, "stable_charges": [1, 0], "transition_levels": [{"charges": "+1/0", "above_valence_band_eV": 0.99, "below_conduction_band_eV": 0.11, "kind": "shallow donor"}]}, "structure": {"cell": {"a": 4.998, "b": 5.058, "c": 5.294, "alpha": 63.7, "beta": 64.95, "gamma": 85.22}, "sites": [["Ag", "1a", 0, 0, 0], ["Ag", "1a", 0.1661, 0.7502, 0.5344], ["Cu", "1a", 0.3814, 0.6061, 0.9755], ["As", "1a", 0.7407, 0.3126, 0.4837], ["O", "1a", 0.0924, 0.2628, 0.2618], ["O", "1a", 0.5272, 0.9908, 0.6308], ["O", "1a", 0.6147, 0.5976, 0.2576], ["O", "1a", 0.753, 0.3794, 0.7667]], "relaxed_in": "r²SCAN", "starting_structure": "a calculated one from the Alexandria database"}, "ground_state": {"method": "r²SCAN", "program": "our DFT code", "energy_above_hull_meV_per_atom": 71, "magnetic_order": "none"}, "notes_on_the_results": {"notes": ["VASP then ran HSE06 on two of the defect's structures and on the perfect cell, with the atoms held. Those are the states that were stable in r²SCAN or might become so, with any other spin that lay lowest in PBEsol but that neither of the two could hold, and the hybrid hasn't tested any other charge. The valence-band top is the perfect cell's highest level, moved by r²SCAN's step from its k-point to the true top, and the gap of 1.1 eV is HSE06's by our DFT code.", "As the Fermi level rises through the gap, the defect's charge goes from +1 to 0. (+1/0) is shallow: no deeper state of its electron was found, and a hydrogen-like model with a calculated band mass of 1.1 free-electron masses binds it by roughly 0.11 eV. No negative state was found to be stable in the gap.", "Counting from the valence-band top, the study from r²SCAN's energies, in the same gap, has (+1/0) shallow, about 0.11 eV from the conduction-band bottom by a hydrogen-like model.", "At a charge of +1, it has 4 O at 1.78 to 1.82 Å, where As had 4 O at 1.69 to 1.72 Å.", "In HSE06 some of the charge is in a band at a charge of 0, so that state is left out.", "At a charge of +1, HSE06 leaves a force of 0.9 eV/Å, net of any in the perfect cell, on an atom, so that state might gain up to some tenths of an eV by relaxing.", "Where Mo has a partly filled d or f shell, its levels are less sure, since its structures and spins come from semilocal functionals, and a hybrid too can misplace such a shell. At a charge of −1 the extra electrons spread widely from each of the search's usual starting structures that settled in PBEsol, whose conduction band lies too low. So four distorted starting structures were relaxed again at a k-point where that band lies 0.56 eV higher. The lowest structure that kept those electrons localised wasn't the best at that charge back at the usual k-point. A DX centre isn't ruled out.", "These further numbers aren't settled. A state at a charge of 0 isn't counted, since some of the charge is in a band. If it is counted, then by HSE06's own states, at +1 and 0, (+1/0) lies 0.16 eV inside the conduction band. The energy of so spread an electron depends on the cell. At its one k-point, the perfect crystal's lowest empty level lies 0.56 eV above the conduction-band bottom, and the electron gains up to 0.15 eV by exchange with itself."]}, "run_times": {"this_property": ["Our DFT code, r²SCAN single point (8 atoms, 100 k-points): 7 s on 4 vCPUs (Intel Xeon 6975P-C).", "Our DFT code, HSE06 single point with band energies (8 atoms, 150 k-points, bands at 2 k-points): 2.1 min on 16 vCPUs (AMD EPYC).", "Our DFT code, r²SCAN single point with band energies (8 atoms, 180 k-points, bands at 4 k-points): 24 s on 4 vCPUs (Intel Xeon 6975P-C).", "Our DFT code, r²SCAN DFPT Γ-point phonons, permittivity and Born charges with their ground state (8 atoms, 216 k-points, further k-points of its own for the field's response): 1.9 min on 16 vCPUs (AMD EPYC).", "pydefect, finite-size charge corrections, 11 runs: 2 to 3 s each on 4 vCPUs, summing to 25 s.", "Its runs, timed or not, include those on the perfect crystal, and the semilocal search for the defect's structures."]}}